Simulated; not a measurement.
{"formula": "In2Sn2Te5", "space_group": "C2/m", "property": "band gap", "method": {"name": "HSE06, without phonons or spin–orbit coupling, but for the values that name the coupling", "program": "dft", "known_error": "In our tests on 27 semiconductors to which it gave under 1 eV, HSE06 missed the measured gap by 0.2 eV on average."}, "notes": ["The change that spin–orbit coupling makes to the gap is from HSE06 made self-consistent with it.", "Coordinates of k are in the reciprocal axes of the conventional cell."], "values": {"band_gap_eV": 0.33, "gap_type": "indirect", "valence_top_at": "zone-boundary point k = (1, 0, 0)", "conduction_bottom_at": "zone-boundary point k = (0.5, 0.5, −0.5)", "least_direct_gap_eV": 0.37, "least_direct_gap_at": "zone-boundary point k = (1, 0, 0)", "band_gap_with_spin_orbit_eV": 0.29, "least_direct_gap_with_spin_orbit_eV": 0.34}, "structure": {"cell": {"a": 15.241, "b": 4.433, "c": 11.533, "beta": 123.96}, "sites": [["In", "4i", 0.217, 0, 0.6023], ["Sn", "4i", 0.4007, 0, 0.0739], ["Te", "2a", 0, 0, 0], ["Te", "4i", 0.1829, 0, 0.812], ["Te", "4i", 0.3965, 0, 0.5833]], "relaxed_in": "r²SCAN+rVV10", "starting_structure": "a calculated one from the Alexandria database"}, "ground_state": {"method": "r²SCAN+rVV10", "program": "dft", "energy_above_hull_meV_per_atom": 98, "band_gap_eV": 0.14, "band_gap_with_spin_orbit_eV": 0.11, "magnetic_order": "none"}, "notes_on_the_results": {"notes": ["The coupling changes the ground state's gap by at most a third, and on average narrows its direct gaps by under a third of the least one, so the bands are taken not to be inverted by it."]}, "run_times": {"this_property": ["HSE06 single point with band energies, 9 runs (9 atoms): from 20 s (30 k-points, bands at 5 k-points) to 34 s (60 k-points, bands at 5 k-points) on 16 vCPUs (AMD EPYC), summing to 3.7 min.", "HSE06+SOC single point with band energies, 3 runs (9 atoms, 30 k-points): from 92 s (bands at 2 k-points) to 1.7 min (bands at 5 k-points) on 32 vCPUs (AMD EPYC), summing to 4.8 min.", "Together these used 3.5 vCPU-hours."]}}